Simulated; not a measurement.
{"material": "VPd₂ on InGaP₂(110)", "family": "metallic compounds on III–V and II–VI semiconductors", "design": {"semiconductor": "InGaP2", "face": "(110)", "contact": "VPd2"}, "name": "VPd₂ on InGaP₂(110)", "semiconductor": "InGaP2", "semiconductor_face": "(110)", "contact": "VPd2", "contact_structure": "relaxed from COD 1523676", "contact_space_group": "Immm", "spin": "none, so any magnetic order is left out", "terminating_element": null, "segregated_element": null, "method": "Periodic cells of alternating semiconductor and contact, each with two interfaces and its own orientation of the contact, which takes the strain. The learned potential PET-MAD chose each cell's endings and arrangement. Our DFT code then relaxed all but the semiconductor's middle in r²SCAN (PAW, 480 eV). A barrier joins r²SCAN's Fermi level to the bulk's HSE06 band edges through the electrostatic potential in that middle, with spin–orbit coupling in the valence edge. It and the interface energy are means of the cell's two interfaces. The interface energy is against the bulk semiconductor and the strained contact, whose strain energy is the learned potential's, at the chemical potentials given, which are in the middle of any range that is left free, and against the pure element for any added atoms. That with no reservoir has each cell at the potentials that favour it least, of those that the two crystals allow with the difference between the two mixed elements held as given. A relaxation has settled once its forces are under 0.12 eV/Å and the next step promises under 0.03 eV, or once they are under 0.35 eV/Å and two steps have gained under 0.03 eV.", "check_against_measurements": {"summary": "This method failed its comparison with measurements on such contacts. Against 47 published barriers of cleanly laid contacts on III–V crystals, nearly all pure metals and two on an antimony-covered face, it was 0.30 eV off (root mean square), and 0.19 eV too low on average. The difference between two contacts on one crystal was 0.22 eV off, which is worse than the 0.17 eV of predicting none, though the difference between two semiconductors under one metal did beat that. These compounds, the ordered alloys and interface energies are unchecked. So these values are this method's, and aren't known to be a real contact's.", "properties": {}}, "notes": ["every interface is clean and at 0 K; the search lets the outer 3 to 4 Å of each crystal mix, which for a reactive metal can take up most or all of the contact, as that may be only 11 Å thick", "the search is short and can miss the lowest arrangement, and the barriers have no image lowering or band bending", "the k-mesh is shifted to leave out the zone's centre, so states at a band's very edge aren't sampled; a negative barrier means that the Fermi level lies in the band, and its size is rough", "VASP supplied the band edges' small steps from the k-mesh to the true extrema, and the spin–orbit shift", "the two mixed elements' chemical potentials differ as the energies of formation of InP and GaP do, or as nearly as the contact allows", "InGaP₂ is an ordered crystal, which stands for the alloy with equal parts"], "caution": "Some of these results are doubtful; see the notes after them.", "electron_barrier_eV": 0.93, "hole_barrier_eV": 0.8, "hse06_band_gap_eV": 1.73, "interface_energy_J_per_m2": -0.13, "interface_energy_with_no_reservoir_J_per_m2": 0.32, "values_are": "means over the cells", "cells_without_a_result": 0, "barrier_standard_error_eV": 0.08, "barrier_standard_error_is": "from the 0.14 eV by which such a contact's cells usually scatter", "chemical_potentials_against_the_elements_eV": {"In": -0.35, "Ga": -0.64, "P": -0.35, "V": -0.42, "Pd": -0.21}, "cells": [{"contact_face": "(001)", "contact_strains_percent": [0.2, -1.1], "area_angstrom2": 91.5, "formula": "Ga28In28P55Pd74V27", "electron_barrier_eV": 0.92, "hole_barrier_eV": 0.81, "interface_energy_J_per_m2": 0.0, "depth_of_the_deepest_atom_whose_bonding_differs_from_the_bulks_angstrom": 4.0, "k_mesh": [4, 2, 1], "largest_force_eV_per_angstrom": 0.078, "relaxation_settled": true, "thickest_mixed_layer_angstrom": 4.5, "contact_atoms": 101, "contact_atoms_over_3.6_angstrom_from_the_semiconductors": 43, "structure_from_the_learned_potential": {"lattice_angstrom": [[8.004, 0.0, 0.0], [0.0, 11.427, 0.0], [0.373, -2.341, 42.197]], "species": ["V", "V", "V", "V", "V", "V", "V", "V", "V", "Pd", "Pd", "Pd", "Pd", "Pd", "Pd", "Pd", "P", "Pd", "P", "P", "Ga", "Pd", "Ga", "Ga", "Pd", "Pd", "Pd", "Pd", "In", "Pd", "Pd", "In", "Pd", "In", "Pd", "P", "Pd", "In", "Pd", "Ga", "P", "P", "P", "P", "P", "Ga", "P", "Ga", "P", "Ga", "Ga", "In", "In", "In", "In", "P", "P", "P", "P", "Ga", "P", "Ga", "P", "Ga", "P", "Ga", "P", "P", "In", "P", "In", "P", "In", "P", "In", "Ga", "P", "Ga", "P", "Ga", "P", "Ga", "P", "P", "In", "P", "In", "P", "In", "P", "In", "Ga", "P", "Ga", "P", "Ga", "P", "Ga", "P", "P", "In", "P", "In", "P", "In", "P", "In", "Ga", "P", "Ga", "P", "Ga", "P", "Ga", "P", "P", "P", "P", "P", "In", "In", "In", "In", "P", "Ga", "Ga", "Ga", "Pd", "P", "Pd", "Pd", "P", "Pd", "P", "P", "Pd", "Pd", "Pd", "Pd", "In", "Ga", "Pd", "Pd", "In", "In", "In", "Pd", "P", "P", "Pd", "Pd", "Pd", "Pd", "Pd", "Pd", "Pd", "Pd", "P", "V", "V", "V", "V", "V", "V", "V", "V", "V", "Pd", "Pd", "Pd", "Pd", "Pd", "Pd", "Pd", "Pd", "Pd", "Pd", "Pd", "Pd", "Pd", "Pd", "Pd", "Pd", "Pd", "Pd", "V", "V", "V", "V", "V", "V", "V", "V", "V", "Pd", "Pd", "Pd", "Pd", "Pd", "Pd", "Pd", "Pd", "Pd", "Pd", "Pd", "Pd", "Pd", "Pd", "Pd", "Pd", "Pd", "Pd"], "cartesian_positions_angstrom": [[3.369, 1.301, -18.156], [4.292, 10.143, -18.107], [6.805, 2.538, -18.066], [2.359, 4.084, -18.085], [5.145, 7.787, -18.104], [0.67, 8.856, -17.949], [5.891, 5.212, -18.019], [1.466, 6.378, -17.896], [7.806, 11.614, -17.645], [1.583, 2.132, -16.608], [7.24, 6.976, -16.525], [4.297, 3.34, -16.524], [3.829, 6.114, -16.55], [5.214, 0.727, -16.448], [6.262, 9.579, -16.396], [7.74, 4.316, -16.39], [3.835, 8.616, -16.3], [2.59, 10.914, -16.273], [7.259, 1.983, -15.874], [0.522, 9.879, -15.916], [1.946, 4.886, -15.493], [1.732, 7.799, -15.481], [5.687, 5.063, -15.091], [3.303, 1.627, -14.716], [5.249, 7.654, -14.65], [0.061, 0.273, -14.465], [1.034, 2.914, -14.118], [5.861, 2.135, -13.967], [5.295, 10.795, -13.991], [3.668, 4.008, -13.861], [7.561, 9.052, -13.783], [8.018, 6.36, -13.642], [2.585, 11.052, -13.372], [3.08, 6.754, -13.278], [5.5, 5.709, -12.629], [0.48, 10.601, -12.328], [7.69, 4.126, -12.074], [5.814, 8.382, -11.979], [1.829, 8.691, -11.929], [1.882, 2.962, -11.806], [5.928, 2.686, -11.689], [3.807, 9.961, -11.726], [4.145, 3.968, -11.532], [1.997, 7.024, -10.243], [2.025, 1.397, -10.037], [0.067, 11.473, -10.093], [5.979, 1.28, -10.003], [0.064, 5.571, -10.12], [6.052, 6.931, -9.954], [3.947, 11.427, -9.908], [3.99, 5.728, -9.864], [1.989, 8.489, -8.116], [6.021, 8.595, -8.007], [6.029, 2.882, -7.988], [1.984, 2.869, -7.98], [0.027, 10.139, -8.078], [0.014, 4.426, -8.004], [3.978, 10.096, -7.957], [3.998, 4.389, -7.928], [8.004, 0.0, -6.003], [6.003, 7.021, -6.003], [8.004, 5.714, -6.003], [6.003, 1.308, -6.003], [4.002, 0.0, -6.003], [2.001, 7.021, -6.003], [4.002, 5.714, -6.003], [2.001, 1.308, -6.003], [8.004, 10.119, -4.002], [6.003, 8.57, -4.002], [8.004, 4.406, -4.002], [6.003, 2.857, -4.002], [4.002, 10.119, -4.002], [2.001, 8.57, -4.002], [4.002, 4.406, -4.002], [2.001, 2.857, -4.002], [8.004, 0.0, -2.001], [6.003, 7.021, -2.001], [8.004, 5.714, -2.001], [6.003, 1.308, -2.001], [4.002, 0.0, -2.001], [2.001, 7.021, -2.001], [4.002, 5.714, -2.001], [2.001, 1.308, -2.001], [8.004, 10.119, 0.0], [6.003, 8.57, 0.0], [8.004, 4.406, 0.0], [6.003, 2.857, 0.0], [4.002, 10.119, 0.0], [2.001, 8.57, 0.0], [4.002, 4.406, 0.0], [2.001, 2.857, 0.0], [8.004, 0.0, 2.001], [6.003, 7.021, 2.001], [8.004, 5.714, 2.001], [6.003, 1.308, 2.001], [4.002, 0.0, 2.001], [2.001, 7.021, 2.001], [4.002, 5.714, 2.001], [2.001, 1.308, 2.001], [8.004, 10.119, 4.002], [6.003, 8.57, 4.002], [8.004, 4.406, 4.002], [6.003, 2.857, 4.002], [4.002, 10.119, 4.002], [2.001, 8.57, 4.002], [4.002, 4.406, 4.002], [2.001, 2.857, 4.002], [8.004, 0.0, 6.003], [6.003, 7.021, 6.003], [8.004, 5.714, 6.003], [6.003, 1.308, 6.003], [4.002, 0.0, 6.003], [2.001, 7.021, 6.003], [4.002, 5.714, 6.003], [2.001, 1.308, 6.003], [0.101, 9.921, 7.783], [3.893, 9.969, 7.826], [4.006, 4.388, 7.962], [7.999, 4.41, 7.944], [5.984, 8.541, 8.077], [1.969, 2.769, 8.109], [5.979, 2.745, 8.115], [1.993, 8.208, 8.304], [0.085, 5.969, 9.507], [7.897, 11.046, 9.769], [4.224, 5.974, 9.756], [3.583, 11.049, 9.832], [6.342, 4.582, 10.502], [4.699, 1.639, 10.484], [7.035, 1.858, 10.487], [6.189, 7.296, 10.505], [1.412, 1.762, 10.502], [3.255, 3.62, 10.509], [6.338, 9.569, 10.871], [1.795, 5.496, 10.902], [2.75, 7.68, 10.893], [1.786, 11.021, 11.539], [4.634, 10.674, 12.085], [0.758, 3.565, 12.063], [0.53, 8.668, 12.405], [6.968, 5.868, 12.516], [4.354, 5.574, 12.483], [3.338, 1.849, 12.592], [7.167, 11.548, 12.656], [5.981, 3.096, 12.756], [4.742, 8.159, 12.941], [1.442, 6.175, 13.105], [3.194, 11.278, 13.875], [1.923, 3.068, 14.059], [0.99, 10.754, 14.436], [7.96, 1.941, 14.455], [6.952, 7.281, 14.579], [2.413, 8.392, 14.563], [5.29, 1.055, 14.553], [7.556, 4.625, 14.64], [6.136, 9.852, 14.646], [4.218, 3.722, 14.627], [3.331, 6.042, 14.805], [2.743, 1.474, 15.667], [4.654, 7.842, 15.979], [1.077, 6.568, 16.02], [1.902, 4.293, 16.003], [3.724, 10.41, 15.926], [5.45, 5.501, 16.074], [0.17, 9.038, 16.146], [6.241, 2.92, 16.176], [7.192, 0.239, 16.202], [1.492, 11.093, 17.2], [5.897, 9.792, 17.355], [2.402, 8.56, 17.293], [0.59, 2.207, 17.191], [4.944, 0.903, 17.276], [7.689, 4.729, 17.346], [4.057, 3.438, 17.313], [6.829, 7.272, 17.363], [3.26, 6.022, 17.417], [7.253, 0.304, 18.758], [3.67, 10.438, 18.795], [0.174, 9.206, 18.778], [6.337, 2.81, 18.766], [2.747, 1.548, 18.776], [5.468, 5.345, 18.787], [1.882, 4.096, 18.804], [4.595, 7.897, 18.809], [1.032, 6.656, 18.792], [4.987, 0.911, 20.098], [1.459, 11.092, 20.109], [5.92, 9.809, 20.125], [4.11, 3.45, 20.113], [0.547, 2.202, 20.104], [3.243, 5.97, 20.138], [7.684, 4.743, 20.121], [2.372, 8.52, 20.128], [6.814, 7.297, 20.139], [7.23, 0.297, 21.423], [3.671, 10.42, 21.462], [0.174, 9.194, 21.446], [6.328, 2.837, 21.449], [2.76, 1.549, 21.447], [5.482, 5.402, 21.456], [1.88, 4.075, 21.47], [4.574, 7.898, 21.48], [1.041, 6.637, 21.444], [4.984, 0.924, 22.92], [1.448, 11.078, 22.946], [5.962, 9.792, 22.94], [4.117, 3.494, 22.904], [0.499, 2.175, 22.976], [3.205, 5.986, 22.96], [7.694, 4.72, 22.925], [2.31, 8.523, 23.067], [6.939, 7.321, 22.998]]}, "structure_relaxed_in_r2scan": {"lattice_angstrom": [[8.004, 0.0, 0.0], [0.0, 11.427, 0.0], [0.376, -2.31, 42.234]], "species": ["V", "V", "V", "V", "V", "V", "V", "V", "V", "Pd", "Pd", "Pd", "Pd", "Pd", "Pd", "Pd", "P", "Pd", "P", "P", "Ga", "Pd", "Ga", "Ga", "Pd", "Pd", "Pd", "Pd", "In", "Pd", "Pd", "In", "Pd", "In", "Pd", "P", "Pd", "In", "Pd", "Ga", "P", "P", "P", "P", "P", "Ga", "P", "Ga", "P", "Ga", "Ga", "In", "In", "In", "In", "P", "P", "P", "P", "Ga", "P", "Ga", "P", "Ga", "P", "Ga", "P", "P", "In", "P", "In", "P", "In", "P", "In", "Ga", "P", "Ga", "P", "Ga", "P", "Ga", "P", "P", "In", "P", "In", "P", "In", "P", "In", "Ga", "P", "Ga", "P", "Ga", "P", "Ga", "P", "P", "In", "P", "In", "P", "In", "P", "In", "Ga", "P", "Ga", "P", "Ga", "P", "Ga", "P", "P", "P", "P", "P", "In", "In", "In", "In", "P", "Ga", "Ga", "Ga", "Pd", "P", "Pd", "Pd", "P", "Pd", "P", "P", "Pd", "Pd", "Pd", "Pd", "In", "Ga", "Pd", "Pd", "In", "In", "In", "Pd", "P", "P", "Pd", "Pd", "Pd", "Pd", "Pd", "Pd", "Pd", "Pd", "P", "V", "V", "V", "V", "V", "V", "V", "V", "V", "Pd", "Pd", "Pd", "Pd", "Pd", "Pd", "Pd", "Pd", "Pd", "Pd", "Pd", "Pd", "Pd", "Pd", "Pd", "Pd", "Pd", "Pd", "V", "V", "V", "V", "V", "V", "V", "V", "V", "Pd", "Pd", "Pd", "Pd", "Pd", "Pd", "Pd", "Pd", "Pd", "Pd", "Pd", "Pd", "Pd", "Pd", "Pd", "Pd", "Pd", "Pd"], "cartesian_positions_angstrom": [[3.339, 1.278, -18.132], [4.236, 10.151, -18.132], [6.802, 2.52, -18.092], [2.357, 4.053, -18.098], [5.096, 7.798, -18.141], [0.63, 8.941, -17.991], [5.884, 5.216, -18.014], [1.437, 6.286, -17.894], [7.777, 11.522, -17.787], [1.514, 2.104, -16.615], [7.197, 6.977, -16.522], [4.328, 3.371, -16.547], [3.803, 6.152, -16.58], [5.181, 0.716, -16.471], [6.197, 9.57, -16.447], [7.718, 4.309, -16.345], [3.771, 8.641, -16.341], [2.544, 10.869, -16.25], [7.216, 1.948, -15.938], [0.448, 9.836, -15.92], [1.981, 4.777, -15.529], [1.708, 7.839, -15.5], [5.671, 5.114, -15.12], [3.373, 1.591, -14.811], [5.154, 7.717, -14.67], [0.098, 0.282, -14.496], [1.177, 2.8, -14.084], [6.007, 2.165, -13.974], [5.289, 10.809, -14.027], [3.711, 3.973, -13.875], [7.532, 9.058, -13.803], [8.01, 6.341, -13.71], [2.609, 11.12, -13.314], [3.021, 6.711, -13.308], [5.484, 5.726, -12.672], [0.486, 10.611, -12.344], [7.737, 4.124, -12.165], [5.767, 8.366, -12.002], [1.804, 8.718, -11.886], [1.952, 2.946, -11.787], [5.964, 2.7, -11.696], [3.788, 9.978, -11.694], [4.189, 3.966, -11.508], [2.029, 7.001, -10.233], [2.03, 1.401, -10.012], [0.084, 11.472, -10.11], [5.995, 1.277, -10.021], [0.051, 5.573, -10.185], [6.054, 6.943, -9.946], [3.949, 11.439, -9.884], [4.02, 5.697, -9.851], [1.987, 8.491, -8.117], [6.036, 8.602, -8.0], [6.046, 2.871, -7.995], [1.974, 2.881, -7.969], [0.037, 10.146, -8.08], [0.01, 4.441, -8.031], [3.982, 10.088, -7.948], [4.005, 4.37, -7.907], [8.004, 0.0, -6.003], [6.003, 7.021, -6.003], [8.004, 5.714, -6.003], [6.003, 1.308, -6.003], [4.002, 0.0, -6.003], [2.001, 7.021, -6.003], [4.002, 5.714, -6.003], [2.001, 1.308, -6.003], [8.004, 10.119, -4.002], [6.003, 8.57, -4.002], [8.004, 4.406, -4.002], [6.003, 2.857, -4.002], [4.002, 10.119, -4.002], [2.001, 8.57, -4.002], [4.002, 4.406, -4.002], [2.001, 2.857, -4.002], [8.004, 0.0, -2.001], [6.003, 7.021, -2.001], [8.004, 5.714, -2.001], [6.003, 1.308, -2.001], [4.002, 0.0, -2.001], [2.001, 7.021, -2.001], [4.002, 5.714, -2.001], [2.001, 1.308, -2.001], [8.004, 10.119, 0.0], [6.003, 8.57, 0.0], [8.004, 4.406, 0.0], [6.003, 2.857, 0.0], [4.002, 10.119, 0.0], [2.001, 8.57, 0.0], [4.002, 4.406, 0.0], [2.001, 2.857, 0.0], [8.004, 0.0, 2.001], [6.003, 7.021, 2.001], [8.004, 5.714, 2.001], [6.003, 1.308, 2.001], [4.002, 0.0, 2.001], [2.001, 7.021, 2.001], [4.002, 5.714, 2.001], [2.001, 1.308, 2.001], [8.004, 10.119, 4.002], [6.003, 8.57, 4.002], [8.004, 4.406, 4.002], [6.003, 2.857, 4.002], [4.002, 10.119, 4.002], [2.001, 8.57, 4.002], [4.002, 4.406, 4.002], [2.001, 2.857, 4.002], [8.004, 0.0, 6.003], [6.003, 7.021, 6.003], [8.004, 5.714, 6.003], [6.003, 1.308, 6.003], [4.002, 0.0, 6.003], [2.001, 7.021, 6.003], [4.002, 5.714, 6.003], [2.001, 1.308, 6.003], [0.147, 9.911, 7.787], [3.988, 10.036, 7.859], [4.052, 4.391, 7.97], [8.059, 4.38, 7.929], [6.028, 8.509, 8.086], [2.031, 2.75, 8.107], [6.048, 2.75, 8.095], [2.132, 8.276, 8.298], [-0.046, 5.762, 9.635], [7.864, 11.033, 9.767], [4.162, 6.099, 9.674], [3.628, 11.135, 9.855], [6.14, 4.549, 10.54], [4.713, 1.759, 10.488], [7.035, 1.839, 10.481], [6.204, 7.283, 10.494], [1.396, 1.735, 10.468], [3.236, 3.658, 10.481], [6.367, 9.552, 10.912], [1.769, 5.488, 10.947], [2.682, 7.685, 10.928], [1.786, 11.014, 11.512], [4.608, 10.602, 12.117], [0.745, 3.552, 12.08], [0.516, 8.67, 12.479], [6.858, 5.876, 12.562], [4.217, 5.543, 12.475], [3.343, 1.858, 12.59], [7.15, 11.533, 12.695], [6.007, 3.044, 12.801], [4.738, 8.082, 12.983], [1.386, 6.127, 13.162], [3.226, 11.267, 13.904], [1.928, 3.052, 14.042], [1.023, 10.765, 14.43], [7.98, 1.948, 14.488], [6.978, 7.308, 14.622], [2.34, 8.338, 14.622], [5.288, 1.064, 14.572], [7.475, 4.62, 14.656], [6.014, 9.845, 14.667], [4.229, 3.766, 14.62], [3.288, 6.055, 14.863], [2.757, 1.518, 15.682], [4.625, 7.812, 16.024], [1.033, 6.605, 16.093], [1.863, 4.314, 15.954], [3.68, 10.428, 15.953], [5.427, 5.512, 16.092], [0.091, 9.171, 16.166], [6.259, 2.872, 16.185], [7.197, 0.207, 16.206], [1.505, 11.122, 17.211], [5.837, 9.797, 17.371], [2.374, 8.575, 17.327], [0.594, 2.22, 17.21], [4.918, 0.9, 17.292], [7.672, 4.739, 17.339], [4.037, 3.429, 17.298], [6.804, 7.288, 17.372], [3.227, 6.013, 17.414], [7.239, 0.308, 18.749], [3.643, 10.449, 18.839], [0.149, 9.219, 18.787], [6.32, 2.818, 18.771], [2.736, 1.557, 18.805], [5.443, 5.354, 18.791], [1.866, 4.094, 18.816], [4.556, 7.901, 18.832], [1.011, 6.653, 18.794], [4.982, 0.932, 20.126], [1.439, 11.114, 20.147], [5.899, 9.796, 20.141], [4.102, 3.465, 20.128], [0.535, 2.187, 20.124], [3.225, 5.963, 20.162], [7.662, 4.748, 20.131], [2.342, 8.548, 20.138], [6.794, 7.311, 20.141], [7.207, 0.299, 21.428], [3.666, 10.431, 21.511], [0.155, 9.2, 21.471], [6.323, 2.847, 21.477], [2.756, 1.562, 21.486], [5.467, 5.399, 21.483], [1.849, 4.07, 21.496], [4.537, 7.894, 21.512], [1.02, 6.641, 21.451], [4.992, 0.936, 22.967], [1.434, 11.084, 22.965], [5.933, 9.802, 22.956], [4.1, 3.508, 22.93], [0.475, 2.175, 23.015], [3.152, 5.975, 22.989], [7.692, 4.751, 22.976], [2.299, 8.527, 23.061], [6.879, 7.321, 22.969]]}}, {"contact_face": "(001)", "contact_strains_percent": [1.0, -1.9], "area_angstrom2": 91.5, "formula": "Ga31In28P57Pd75V27", "electron_barrier_eV": 0.9, "hole_barrier_eV": 0.84, "interface_energy_J_per_m2": 0.09, "rough_electron_barriers_at_the_semiconductors_upper_and_lower_faces_from_the_field_in_its_middle_eV": [0.81, 0.98], "k_mesh": [4, 2, 1], "largest_force_eV_per_angstrom": 0.095, "relaxation_settled": true, "thickest_mixed_layer_angstrom": 6.1, "contact_atoms": 102, "contact_atoms_over_3.6_angstrom_from_the_semiconductors": 41, "structure_from_the_learned_potential": {"lattice_angstrom": [[8.004, 0.0, 0.0], [0.0, 11.427, 0.0], [2.165, 0.767, 43.495]], "species": ["V", "V", "V", "V", "V", "V", "V", "V", "V", "P", "Pd", "Pd", "Pd", "Pd", "Pd", "Pd", "P", "Pd", "P", "Pd", "Pd", "Ga", "Pd", "Pd", "Ga", "Ga", "In", "Pd", "Pd", "Pd", "Pd", "Pd", "Ga", "In", "In", "Pd", "In", "Pd", "Pd", "P", "P", "P", "P", "Pd", "P", "P", "Ga", "P", "P", "Ga", "Ga", "Ga", "In", "In", "In", "In", "P", "P", "P", "P", "Ga", "P", "Ga", "P", "Ga", "P", "Ga", "P", "P", "In", "P", "In", "P", "In", "P", "In", "Ga", "P", "Ga", "P", "Ga", "P", "Ga", "P", "P", "In", "P", "In", "P", "In", "P", "In", "Ga", "P", "Ga", "P", "Ga", "P", "Ga", "P", "P", "In", "P", "In", "P", "In", "P", "In", "Ga", "P", "Ga", "P", "Ga", "P", "Ga", "P", "P", "P", "P", "P", "In", "In", "In", "In", "Ga", "Ga", "Ga", "Ga", "P", "P", "P", "P", "P", "Pd", "Pd", "Pd", "P", "Pd", "P", "Pd", "Pd", "In", "P", "In", "Ga", "Ga", "In", "Pd", "Pd", "Pd", "In", "Pd", "Ga", "Pd", "Pd", "Pd", "Pd", "Pd", "Pd", "Pd", "Pd", "Pd", "P", "P", "V", "V", "V", "V", "V", "V", "V", "V", "V", "Pd", "Pd", "Pd", "Pd", "Pd", "Pd", "Pd", "Pd", "Pd", "Pd", "Pd", "Pd", "Pd", "Pd", "Pd", "Pd", "Pd", "Pd", "V", "V", "V", "V", "V", "V", "V", "V", "V", "Pd", "Pd", "Pd", "Pd", "Pd", "Pd", "Pd", "Pd", "Pd", "Pd", "Pd", "Pd", "Pd", "Pd", "Pd", "Pd", "Pd", "Pd"], "cartesian_positions_angstrom": [[5.179, 6.455, -18.186], [2.26, 6.547, -18.056], [7.672, 6.512, -18.08], [7.809, 2.646, -18.079], [2.404, 2.757, -18.046], [2.383, 10.32, -18.011], [4.99, 2.774, -17.954], [7.561, 10.349, -17.913], [5.063, 10.305, -17.826], [6.466, 8.188, -16.893], [1.057, 0.802, -16.63], [6.383, 0.895, -16.539], [3.659, 4.927, -16.538], [0.996, 8.433, -16.536], [0.887, 4.742, -16.553], [3.737, 0.941, -16.487], [6.584, 3.767, -16.47], [3.914, 7.992, -16.492], [3.07, 10.15, -15.854], [6.18, 5.882, -15.704], [6.284, 9.83, -15.342], [2.408, 2.817, -15.393], [5.024, 2.963, -14.885], [7.935, 2.793, -14.739], [3.887, 6.459, -14.499], [7.704, 0.314, -14.467], [0.666, 6.608, -14.442], [2.18, 11.562, -14.16], [3.864, 9.107, -13.889], [5.01, 11.686, -13.739], [6.233, 7.606, -13.659], [2.039, 4.455, -13.538], [6.13, 5.121, -13.19], [3.381, 2.168, -12.632], [1.467, 9.353, -12.766], [2.642, 6.968, -12.459], [6.245, 2.185, -12.342], [0.846, 1.858, -12.253], [7.216, 10.688, -12.309], [0.082, 4.222, -12.101], [3.993, 4.775, -12.126], [4.726, 10.078, -11.943], [6.288, 8.505, -11.61], [0.271, 8.937, -10.425], [2.105, 1.281, -10.22], [1.85, 7.036, -10.173], [-0.001, 5.565, -10.044], [5.972, 7.027, -9.972], [6.018, 1.31, -9.936], [0.043, 11.468, -9.985], [3.902, 5.785, -9.975], [4.079, 11.336, -9.931], [2.016, 2.787, -8.117], [2.027, 8.512, -8.05], [5.985, 2.902, -7.987], [6.059, 8.606, -7.96], [0.015, 4.372, -7.991], [3.969, 4.431, -8.009], [4.01, 10.07, -7.958], [0.06, 10.134, -7.97], [8.004, 0.0, -6.003], [6.003, 7.021, -6.003], [8.004, 5.714, -6.003], [6.003, 1.308, -6.003], [4.002, 0.0, -6.003], [2.001, 7.021, -6.003], [4.002, 5.714, -6.003], [2.001, 1.308, -6.003], [8.004, 10.119, -4.002], [6.003, 8.57, -4.002], [8.004, 4.406, -4.002], [6.003, 2.857, -4.002], [4.002, 10.119, -4.002], [2.001, 8.57, -4.002], [4.002, 4.406, -4.002], [2.001, 2.857, -4.002], [8.004, 0.0, -2.001], [6.003, 7.021, -2.001], [8.004, 5.714, -2.001], [6.003, 1.308, -2.001], [4.002, 0.0, -2.001], [2.001, 7.021, -2.001], [4.002, 5.714, -2.001], [2.001, 1.308, -2.001], [8.004, 10.119, 0.0], [6.003, 8.57, 0.0], [8.004, 4.406, 0.0], [6.003, 2.857, 0.0], [4.002, 10.119, 0.0], [2.001, 8.57, 0.0], [4.002, 4.406, 0.0], [2.001, 2.857, 0.0], [8.004, 0.0, 2.001], [6.003, 7.021, 2.001], [8.004, 5.714, 2.001], [6.003, 1.308, 2.001], [4.002, 0.0, 2.001], [2.001, 7.021, 2.001], [4.002, 5.714, 2.001], [2.001, 1.308, 2.001], [8.004, 10.119, 4.002], [6.003, 8.57, 4.002], [8.004, 4.406, 4.002], [6.003, 2.857, 4.002], [4.002, 10.119, 4.002], [2.001, 8.57, 4.002], [4.002, 4.406, 4.002], [2.001, 2.857, 4.002], [8.004, 0.0, 6.003], [6.003, 7.021, 6.003], [8.004, 5.714, 6.003], [6.003, 1.308, 6.003], [4.002, 0.0, 6.003], [2.001, 7.021, 6.003], [4.002, 5.714, 6.003], [2.001, 1.308, 6.003], [3.984, 4.329, 7.908], [3.992, 10.087, 7.939], [8.012, 10.099, 7.977], [7.996, 4.416, 8.019], [1.994, 8.555, 8.02], [6.007, 2.854, 8.027], [5.998, 8.583, 8.013], [1.963, 2.806, 8.078], [3.943, 5.614, 9.843], [4.016, 11.379, 9.882], [7.972, 5.84, 9.898], [7.959, 11.403, 9.92], [2.065, 7.021, 10.04], [5.984, 1.277, 10.034], [2.048, 1.258, 10.127], [5.886, 7.022, 10.062], [4.271, 4.32, 11.823], [6.587, 4.918, 11.883], [6.562, 10.397, 11.885], [2.483, 2.761, 11.878], [4.17, 10.115, 11.927], [3.144, 8.023, 11.93], [5.575, 8.221, 11.971], [0.952, 0.418, 12.226], [1.011, 6.312, 12.205], [0.857, 9.166, 12.467], [0.623, 4.016, 12.537], [5.958, 1.952, 12.519], [3.273, 5.828, 13.373], [2.987, 1.08, 13.544], [7.116, 6.78, 14.024], [4.681, 10.843, 14.121], [4.284, 3.377, 14.163], [7.2, 3.49, 14.341], [7.345, 11.274, 14.349], [4.61, 7.683, 14.314], [1.8, 3.494, 14.686], [1.707, 7.679, 14.674], [1.986, 10.513, 14.815], [5.84, 1.559, 15.882], [3.145, 5.425, 15.862], [5.784, 5.396, 15.886], [0.547, 1.6, 15.955], [6.214, 9.222, 15.923], [0.48, 5.391, 15.958], [3.193, 1.503, 15.964], [3.741, 9.237, 16.001], [0.532, 9.148, 16.27], [7.155, 3.479, 17.224], [4.526, 7.306, 17.223], [4.516, 3.471, 17.214], [4.549, 11.1, 17.27], [7.224, 7.233, 17.339], [1.826, 7.28, 17.349], [7.254, 11.138, 17.384], [1.799, 11.099, 17.391], [1.911, 3.49, 17.384], [5.869, 9.183, 18.618], [5.863, 5.369, 18.587], [5.868, 1.606, 18.599], [3.202, 9.188, 18.586], [3.212, 5.4, 18.585], [3.209, 1.58, 18.637], [0.532, 9.182, 18.731], [0.538, 5.366, 18.639], [0.538, 1.613, 18.648], [4.533, 7.289, 20.07], [4.534, 3.495, 20.068], [4.538, 11.091, 20.042], [1.873, 7.271, 20.08], [1.877, 3.493, 20.08], [1.871, 11.112, 20.074], [7.194, 7.26, 20.06], [7.196, 3.492, 20.076], [7.196, 11.121, 20.072], [3.208, 5.381, 21.422], [3.224, 1.568, 21.388], [3.188, 9.202, 21.39], [0.533, 5.367, 21.409], [0.519, 1.583, 21.41], [0.525, 9.206, 21.405], [5.85, 5.378, 21.41], [5.85, 1.581, 21.4], [5.877, 9.194, 21.393], [4.526, 7.321, 22.754], [4.537, 3.457, 22.752], [4.544, 11.087, 22.712], [1.859, 7.302, 22.741], [1.87, 3.436, 22.737], [1.859, 11.13, 22.73], [7.202, 7.293, 22.716], [7.193, 3.457, 22.75], [7.188, 11.124, 22.744], [3.211, 5.386, 24.185], [3.213, 1.518, 24.192], [3.189, 9.244, 24.212], [0.55, 5.326, 24.166], [0.517, 1.566, 24.248], [0.518, 9.25, 24.122], [5.872, 5.412, 24.201], [5.874, 1.558, 24.272], [5.864, 9.188, 24.254]]}, "structure_relaxed_in_r2scan": {"lattice_angstrom": [[8.004, 0.0, 0.0], [0.0, 11.427, 0.0], [2.159, 0.836, 43.544]], "species": ["V", "V", "V", "V", "V", "V", "V", "V", "V", "P", "Pd", "Pd", "Pd", "Pd", "Pd", "Pd", "P", "Pd", "P", "Pd", "Pd", "Ga", "Pd", "Pd", "Ga", "Ga", "In", "Pd", "Pd", "Pd", "Pd", "Pd", "Ga", "In", "In", "Pd", "In", "Pd", "Pd", "P", "P", "P", "P", "Pd", "P", "P", "Ga", "P", "P", "Ga", "Ga", "Ga", "In", "In", "In", "In", "P", "P", "P", "P", "Ga", "P", "Ga", "P", "Ga", "P", "Ga", "P", "P", "In", "P", "In", "P", "In", "P", "In", "Ga", "P", "Ga", "P", "Ga", "P", "Ga", "P", "P", "In", "P", "In", "P", "In", "P", "In", "Ga", "P", "Ga", "P", "Ga", "P", "Ga", "P", "P", "In", "P", "In", "P", "In", "P", "In", "Ga", "P", "Ga", "P", "Ga", "P", "Ga", "P", "P", "P", "P", "P", "In", "In", "In", "In", "Ga", "Ga", "Ga", "Ga", "P", "P", "P", "P", "P", "Pd", "Pd", "Pd", "P", "Pd", "P", "Pd", "Pd", "In", "P", "In", "Ga", "Ga", "In", "Pd", "Pd", "Pd", "In", "Pd", "Ga", "Pd", "Pd", "Pd", "Pd", "Pd", "Pd", "Pd", "Pd", "Pd", "P", "P", "V", "V", "V", "V", "V", "V", "V", "V", "V", "Pd", "Pd", "Pd", "Pd", "Pd", "Pd", "Pd", "Pd", "Pd", "Pd", "Pd", "Pd", "Pd", "Pd", "Pd", "Pd", "Pd", "Pd", "V", "V", "V", "V", "V", "V", "V", "V", "V", "Pd", "Pd", "Pd", "Pd", "Pd", "Pd", "Pd", "Pd", "Pd", "Pd", "Pd", "Pd", "Pd", "Pd", "Pd", "Pd", "Pd", "Pd"], "cartesian_positions_angstrom": [[5.16, 6.413, -18.197], [2.286, 6.483, -18.03], [7.711, 6.506, -18.05], [7.852, 2.572, -18.054], [2.396, 2.679, -18.056], [2.46, 10.285, -18.09], [5.006, 2.666, -18.006], [7.59, 10.33, -17.999], [5.118, 10.227, -17.822], [6.457, 8.2, -16.949], [1.096, 0.674, -16.661], [6.42, 0.83, -16.579], [3.648, 4.879, -16.511], [0.993, 8.569, -16.529], [0.945, 4.682, -16.63], [3.781, 0.928, -16.488], [6.558, 3.994, -16.719], [3.912, 7.976, -16.513], [3.022, 10.141, -15.888], [6.051, 5.971, -15.677], [6.483, 9.793, -15.316], [2.482, 2.788, -15.418], [5.205, 2.962, -15.001], [8.009, 2.776, -14.926], [3.772, 6.485, -14.474], [7.693, 0.409, -14.446], [0.565, 6.517, -14.608], [2.205, 11.613, -14.172], [3.867, 9.164, -13.917], [5.062, 11.718, -13.815], [6.185, 7.607, -13.618], [2.024, 4.497, -13.599], [6.093, 5.115, -13.214], [3.44, 2.237, -12.739], [1.144, 9.247, -13.43], [2.45, 7.068, -12.492], [6.264, 2.213, -12.326], [0.876, 1.959, -12.36], [7.184, 10.759, -12.28], [0.068, 4.294, -12.135], [3.956, 4.83, -12.147], [4.701, 10.087, -11.948], [6.296, 8.575, -11.587], [0.531, 8.843, -10.875], [2.053, 1.27, -10.259], [1.894, 7.029, -10.111], [0.022, 5.573, -10.036], [6.023, 7.082, -9.959], [6.045, 1.241, -9.954], [0.094, 11.326, -9.974], [3.94, 5.819, -9.982], [4.039, 11.357, -9.973], [2.028, 2.774, -8.139], [1.988, 8.523, -8.04], [6.0, 2.868, -8.012], [6.011, 8.624, -7.938], [0.021, 4.36, -7.99], [3.993, 4.422, -8.026], [3.971, 10.095, -7.974], [0.028, 10.116, -7.933], [8.004, 0.0, -6.003], [6.003, 7.021, -6.003], [8.004, 5.714, -6.003], [6.003, 1.308, -6.003], [4.002, 0.0, -6.003], [2.001, 7.021, -6.003], [4.002, 5.714, -6.003], [2.001, 1.308, -6.003], [8.004, 10.119, -4.002], [6.003, 8.57, -4.002], [8.004, 4.406, -4.002], [6.003, 2.857, -4.002], [4.002, 10.119, -4.002], [2.001, 8.57, -4.002], [4.002, 4.406, -4.002], [2.001, 2.857, -4.002], [8.004, 0.0, -2.001], [6.003, 7.021, -2.001], [8.004, 5.714, -2.001], [6.003, 1.308, -2.001], [4.002, 0.0, -2.001], [2.001, 7.021, -2.001], [4.002, 5.714, -2.001], [2.001, 1.308, -2.001], [8.004, 10.119, 0.0], [6.003, 8.57, 0.0], [8.004, 4.406, 0.0], [6.003, 2.857, 0.0], [4.002, 10.119, 0.0], [2.001, 8.57, 0.0], [4.002, 4.406, 0.0], [2.001, 2.857, 0.0], [8.004, 0.0, 2.001], [6.003, 7.021, 2.001], [8.004, 5.714, 2.001], [6.003, 1.308, 2.001], [4.002, 0.0, 2.001], [2.001, 7.021, 2.001], [4.002, 5.714, 2.001], [2.001, 1.308, 2.001], [8.004, 10.119, 4.002], [6.003, 8.57, 4.002], [8.004, 4.406, 4.002], [6.003, 2.857, 4.002], [4.002, 10.119, 4.002], [2.001, 8.57, 4.002], [4.002, 4.406, 4.002], [2.001, 2.857, 4.002], [8.004, 0.0, 6.003], [6.003, 7.021, 6.003], [8.004, 5.714, 6.003], [6.003, 1.308, 6.003], [4.002, 0.0, 6.003], [2.001, 7.021, 6.003], [4.002, 5.714, 6.003], [2.001, 1.308, 6.003], [3.973, 4.326, 7.909], [3.948, 10.091, 7.929], [8.03, 10.102, 7.963], [7.982, 4.42, 8.039], [1.98, 8.507, 8.06], [6.003, 2.849, 8.035], [5.987, 8.657, 7.927], [1.949, 2.814, 8.076], [3.912, 5.646, 9.837], [3.994, 11.356, 9.898], [7.877, 5.81, 9.97], [7.975, 11.385, 9.918], [2.004, 7.005, 10.104], [5.966, 1.253, 10.04], [2.03, 1.248, 10.122], [5.844, 7.091, 9.882], [4.391, 4.484, 11.866], [6.761, 4.597, 11.956], [6.607, 10.4, 11.853], [2.674, 2.78, 11.789], [4.252, 10.058, 11.932], [3.238, 7.977, 12.086], [5.65, 8.178, 11.802], [1.039, 0.384, 12.217], [1.006, 6.373, 12.263], [0.875, 9.149, 12.501], [0.86, 4.061, 12.688], [5.882, 1.98, 12.511], [3.233, 5.79, 13.474], [2.962, 1.168, 13.59], [6.884, 6.798, 13.938], [4.733, 10.982, 14.037], [4.331, 3.398, 14.243], [7.247, 3.408, 14.413], [7.393, 11.345, 14.349], [4.333, 7.636, 14.748], [1.832, 3.498, 14.812], [1.465, 7.686, 14.777], [2.036, 10.508, 14.811], [5.871, 1.526, 15.951], [3.127, 5.398, 15.952], [5.776, 5.41, 15.923], [0.579, 1.604, 16.039], [6.133, 9.311, 15.953], [0.446, 5.363, 15.975], [3.231, 1.51, 16.006], [3.679, 9.396, 16.193], [0.463, 9.22, 16.297], [7.177, 3.475, 17.284], [4.577, 7.303, 17.341], [4.529, 3.484, 17.261], [4.6, 11.168, 17.397], [7.219, 7.255, 17.306], [1.849, 7.299, 17.377], [7.263, 11.162, 17.434], [1.825, 11.087, 17.42], [1.891, 3.51, 17.461], [5.895, 9.198, 18.675], [5.878, 5.38, 18.607], [5.899, 1.642, 18.644], [3.234, 9.195, 18.643], [3.221, 5.412, 18.63], [3.221, 1.599, 18.672], [0.547, 9.18, 18.729], [0.555, 5.394, 18.658], [0.563, 1.611, 18.712], [4.552, 7.288, 20.116], [4.556, 3.512, 20.11], [4.555, 11.112, 20.076], [1.888, 7.288, 20.123], [1.895, 3.509, 20.123], [1.884, 11.112, 20.103], [7.209, 7.265, 20.086], [7.217, 3.519, 20.125], [7.211, 11.137, 20.12], [3.225, 5.395, 21.464], [3.229, 1.587, 21.434], [3.211, 9.215, 21.436], [0.572, 5.389, 21.447], [0.536, 1.602, 21.464], [0.527, 9.206, 21.435], [5.853, 5.393, 21.438], [5.896, 1.602, 21.454], [5.9, 9.2, 21.432], [4.544, 7.322, 22.801], [4.551, 3.475, 22.796], [4.565, 11.093, 22.733], [1.886, 7.316, 22.801], [1.89, 3.47, 22.791], [1.878, 11.127, 22.772], [7.218, 7.281, 22.755], [7.205, 3.513, 22.806], [7.207, 11.126, 22.797], [3.223, 5.404, 24.233], [3.236, 1.533, 24.216], [3.218, 9.26, 24.268], [0.562, 5.353, 24.252], [0.539, 1.6, 24.26], [0.536, 9.233, 24.163], [5.873, 5.429, 24.283], [5.896, 1.576, 24.295], [5.874, 9.191, 24.291]]}}, {"contact_face": "(001)", "contact_strains_percent": [6.1, 5.1], "area_angstrom2": 45.7, "formula": "Ga14In14P30Pd34V12", "electron_barrier_eV": 0.98, "hole_barrier_eV": 0.76, "interface_energy_J_per_m2": -0.47, "k_mesh": [4, 4, 1], "largest_force_eV_per_angstrom": 0.045, "relaxation_settled": true, "thickest_mixed_layer_angstrom": 3.1, "contact_atoms": 46, "contact_atoms_over_3.6_angstrom_from_the_semiconductors": 17, "structure_from_the_learned_potential": {"lattice_angstrom": [[4.002, 5.714, 0.0], [-4.002, 5.714, 0.0], [-0.301, -2.872, 42.862]], "species": ["V", "V", "V", "V", "P", "Pd", "Pd", "Pd", "P", "Pd", "Pd", "Ga", "Pd", "Pd", "Pd", "Pd", "In", "In", "P", "P", "P", "P", "Ga", "Ga", "In", "In", "P", "P", "Ga", "P", "Ga", "P", "P", "In", "P", "In", "Ga", "P", "Ga", "P", "P", "In", "P", "In", "Ga", "P", "Ga", "P", "P", "In", "P", "In", "Ga", "P", "Ga", "P", "P", "P", "In", "In", "Ga", "Ga", "P", "P", "P", "P", "In", "In", "Pd", "Pd", "Pd", "Pd", "Pd", "Ga", "P", "Pd", "Pd", "Pd", "Pd", "P", "V", "V", "V", "V", "Pd", "Pd", "Pd", "Pd", "Pd", "Pd", "Pd", "Pd", "V", "V", "V", "V", "Pd", "Pd", "Pd", "Pd", "Pd", "Pd", "Pd", "Pd"], "cartesian_positions_angstrom": [[-3.414, 6.095, -17.679], [0.052, 6.203, -17.562], [0.308, 8.856, -17.578], [0.28, 3.436, -17.452], [-0.262, 1.626, -16.003], [-1.615, 7.705, -16.014], [-1.963, 4.733, -16.062], [3.193, 4.744, -15.932], [0.911, 4.993, -15.817], [1.439, 7.536, -15.646], [-0.108, 3.334, -14.47], [-0.731, 6.293, -14.102], [-3.593, 6.357, -13.933], [-0.16, 8.75, -13.709], [1.77, 5.196, -13.496], [-1.933, 4.59, -12.741], [2.096, 7.662, -12.586], [-2.291, 8.052, -12.239], [-0.227, 10.55, -12.219], [0.193, 4.405, -11.906], [2.019, 7.076, -10.056], [-1.986, 6.933, -9.989], [-0.055, 11.413, -9.935], [0.073, 5.713, -9.912], [-2.005, 8.543, -8.033], [2.01, 8.583, -8.027], [-0.013, 10.092, -7.983], [0.019, 4.391, -7.961], [4.002, 5.714, -6.003], [-2.001, 7.021, -6.003], [0.0, 5.714, -6.003], [2.001, 7.021, -6.003], [0.0, 10.119, -4.002], [2.001, 2.857, -4.002], [0.0, 4.406, -4.002], [-2.001, 2.857, -4.002], [4.002, 5.714, -2.001], [-2.001, 7.021, -2.001], [0.0, 5.714, -2.001], [2.001, 7.021, -2.001], [0.0, 10.119, 0.0], [2.001, 2.857, 0.0], [0.0, 4.406, 0.0], [-2.001, 2.857, 0.0], [4.002, 5.714, 2.001], [-2.001, 7.021, 2.001], [0.0, 5.714, 2.001], [2.001, 7.021, 2.001], [0.0, 10.119, 4.002], [2.001, 2.857, 4.002], [0.0, 4.406, 4.002], [-2.001, 2.857, 4.002], [4.002, 5.714, 6.003], [-2.001, 7.021, 6.003], [0.0, 5.714, 6.003], [2.001, 7.021, 6.003], [-0.005, 10.09, 7.941], [-0.003, 4.373, 7.97], [-2.002, 8.555, 8.04], [1.993, 8.556, 8.04], [-0.008, 11.385, 9.9], [-0.004, 5.704, 9.907], [2.001, 6.995, 10.043], [-2.012, 6.99, 10.04], [-0.009, 9.96, 11.832], [-0.002, 4.765, 12.15], [-1.883, 7.554, 12.533], [1.884, 7.556, 12.538], [-2.137, 4.834, 13.088], [2.128, 4.84, 13.1], [0.002, 2.942, 13.712], [-0.002, 8.812, 14.074], [-0.008, 6.02, 14.376], [-0.011, 0.377, 14.472], [-0.03, 4.148, 15.79], [-2.395, 7.643, 15.873], [2.392, 7.652, 15.877], [-2.379, 4.755, 15.991], [2.347, 4.754, 16.007], [-0.006, 7.693, 16.056], [0.011, 5.861, 17.437], [0.001, 0.494, 17.591], [-0.007, 9.269, 17.683], [0.027, 3.08, 17.768], [1.938, 7.549, 18.704], [-1.969, 4.693, 18.765], [-1.918, 7.538, 18.714], [1.99, 4.704, 18.794], [0.008, 8.977, 20.156], [0.013, 0.442, 20.102], [0.015, 3.263, 20.218], [0.008, 6.12, 20.13], [2.013, 4.75, 21.494], [1.995, 7.518, 21.412], [-1.996, 4.735, 21.43], [-1.979, 7.507, 21.47], [-0.014, 8.993, 22.752], [0.011, 0.424, 22.756], [0.042, 3.285, 22.823], [0.008, 6.124, 22.772], [2.031, 4.669, 24.294], [2.029, 7.47, 24.06], [-2.028, 4.794, 24.077], [-1.966, 7.591, 24.236]]}, "structure_relaxed_in_r2scan": {"lattice_angstrom": [[4.002, 5.714, 0.0], [-4.002, 5.714, 0.0], [-0.361, -2.832, 42.807]], "species": ["V", "V", "V", "V", "P", "Pd", "Pd", "Pd", "P", "Pd", "Pd", "Ga", "Pd", "Pd", "Pd", "Pd", "In", "In", "P", "P", "P", "P", "Ga", "Ga", "In", "In", "P", "P", "Ga", "P", "Ga", "P", "P", "In", "P", "In", "Ga", "P", "Ga", "P", "P", "In", "P", "In", "Ga", "P", "Ga", "P", "P", "In", "P", "In", "Ga", "P", "Ga", "P", "P", "P", "In", "In", "Ga", "Ga", "P", "P", "P", "P", "In", "In", "Pd", "Pd", "Pd", "Pd", "Pd", "Ga", "P", "Pd", "Pd", "Pd", "Pd", "P", "V", "V", "V", "V", "Pd", "Pd", "Pd", "Pd", "Pd", "Pd", "Pd", "Pd", "V", "V", "V", "V", "Pd", "Pd", "Pd", "Pd", "Pd", "Pd", "Pd", "Pd"], "cartesian_positions_angstrom": [[-3.412, 5.98, -17.595], [0.116, 6.23, -17.557], [0.332, 8.714, -17.584], [0.332, 3.566, -17.447], [-0.296, 1.728, -16.119], [-1.618, 7.572, -16.026], [-1.86, 4.636, -16.096], [3.362, 4.531, -15.871], [1.17, 5.066, -15.85], [1.43, 7.567, -15.592], [0.14, 3.379, -14.574], [-0.641, 6.278, -14.153], [-3.746, 6.409, -13.984], [-0.242, 8.679, -13.616], [1.819, 5.155, -13.406], [-1.964, 4.516, -13.077], [2.078, 7.657, -12.527], [-2.426, 8.029, -12.242], [-0.12, 10.55, -12.212], [0.064, 4.462, -11.963], [2.0, 7.037, -10.023], [-2.035, 6.974, -9.97], [-0.052, 11.395, -9.936], [0.004, 5.738, -9.934], [-2.029, 8.564, -8.011], [1.999, 8.574, -8.021], [-0.02, 10.088, -7.977], [-0.011, 4.408, -7.976], [4.002, 5.714, -6.003], [-2.001, 7.021, -6.003], [0.0, 5.714, -6.003], [2.001, 7.021, -6.003], [0.0, 10.119, -4.002], [2.001, 2.857, -4.002], [0.0, 4.406, -4.002], [-2.001, 2.857, -4.002], [4.002, 5.714, -2.001], [-2.001, 7.021, -2.001], [0.0, 5.714, -2.001], [2.001, 7.021, -2.001], [0.0, 10.119, 0.0], [2.001, 2.857, 0.0], [0.0, 4.406, 0.0], [-2.001, 2.857, 0.0], [4.002, 5.714, 2.001], [-2.001, 7.021, 2.001], [0.0, 5.714, 2.001], [2.001, 7.021, 2.001], [0.0, 10.119, 4.002], [2.001, 2.857, 4.002], [0.0, 4.406, 4.002], [-2.001, 2.857, 4.002], [4.002, 5.714, 6.003], [-2.001, 7.021, 6.003], [0.0, 5.714, 6.003], [2.001, 7.021, 6.003], [0.002, 10.104, 7.958], [0.003, 4.362, 7.972], [-1.986, 8.547, 8.047], [1.99, 8.548, 8.047], [0.002, 11.382, 9.94], [0.005, 5.684, 9.912], [2.003, 6.987, 10.05], [-1.997, 6.983, 10.048], [-0.001, 9.87, 11.812], [0.011, 4.73, 12.158], [-1.778, 7.596, 12.543], [1.803, 7.599, 12.55], [-2.154, 4.824, 13.049], [2.166, 4.834, 13.066], [0.018, 2.892, 13.659], [0.005, 8.889, 14.268], [-0.001, 6.056, 14.304], [0.009, 0.301, 14.512], [-0.006, 4.088, 15.692], [-2.399, 7.713, 15.838], [2.434, 7.714, 15.823], [-2.289, 4.829, 16.015], [2.279, 4.847, 16.029], [0.026, 7.626, 16.164], [0.001, 5.724, 17.398], [-0.002, 0.504, 17.534], [-0.021, 9.394, 17.61], [0.015, 3.054, 17.731], [1.917, 7.538, 18.63], [-1.977, 4.685, 18.768], [-1.93, 7.537, 18.663], [1.971, 4.695, 18.802], [0.004, 8.952, 20.096], [-0.0, 0.419, 20.033], [-0.009, 3.262, 20.167], [-0.008, 6.12, 20.08], [2.018, 4.902, 21.469], [1.974, 7.378, 21.342], [-2.012, 4.89, 21.393], [-1.979, 7.374, 21.429], [-0.044, 9.015, 22.733], [0.007, 0.439, 22.721], [0.071, 3.308, 22.806], [-0.005, 6.126, 22.747], [2.058, 4.704, 24.266], [2.016, 7.502, 23.98], [-2.089, 4.765, 24.045], [-1.937, 7.557, 24.175]]}}], "notes_on_the_results": {"notes": ["in cell 3 the two interfaces together are rich in the semiconductor's anions, as the search could choose among a face's endings and add atoms; a real contact with fewer to draw on could have another barrier", "in all of its cells the two crystals have mixed, so the interface isn't abrupt: the barrier there is that of the mixed layer found, and not of the contact's own crystal and face, and the interface energy includes the heat of that reaction, as far as this thin cell and short search let it go", "the search could add or remove atoms at the chemical potentials given, as if from a reservoir, and the interface energy includes what that gained; had the two crystals been their only source, with pure elements left over or the alloy's proportions shifted, the same cells would give 0.32 J/m², or less if those elements reacted in turn"]}, "run_times": ["structure search with the learned potential PET-MAD, 8 runs (89 to 218 atoms): 579 to 1,149 s each on 16 vCPUs (AMD EPYC).", "r²SCAN relaxation in our DFT code, 2 runs (212 to 218 atoms): 240 to 545 s each on 60 vCPUs (AMD EPYC, Intel Xeon).", "r²SCAN single point in our DFT code (212 atoms): 530 s on 60 vCPUs (AMD EPYC).", "r²SCAN single point in our DFT code (218 atoms): 227 s on 60 vCPUs (AMD EPYC).", "r²SCAN relaxation in our DFT code (104 atoms): 127 s on 16 vCPUs (AMD EPYC).", "r²SCAN single point in our DFT code (104 atoms): 149 s on 16 vCPUs (AMD EPYC)."]}